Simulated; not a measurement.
{"formula": "CsCrH3", "space_group": "P6_3/mmc", "property": "Bader charges", "method": {"name": "r²SCAN, with Bader's analysis of the density", "program": "our DFT code", "known_error": "In our tests on over 100 crystals, our DFT code's and VASP's mean charges of an element differed by 0.01 e in the median, and by about 0.3 e at most, in perchlorates, where our DFT code's match a calculation with all the electrons."}, "notes": ["A Bader charge is not an oxidation state: in a salt it's usually smaller, and in an alloy it also counts how the atoms share the space.", "Our own script averages the atoms' charges, and gives any maximum of the density on a bond between two like atoms of a non-metal or metalloid to those atoms.", "Electrons between the atoms, as in an electride, count as an atom's unless the density has a maximum there.", "The remaining notes are on the crystal's structure and ground state.", "A non-collinear magnetic order, of which none was calculated, may be lower.", "r²SCAN can give a metal moments that are too large, or that the real one lacks, and can choose the wrong order.", "r²SCAN puts the magnetic metals Cr, Fe and Co too low in energy beside many of their compounds, so this crystal's energy above the hull may be too high."], "caution": "The crystal's structure or ground state is in some doubt; see the notes after the results.", "structure": {"cell": {"a": 6.326, "c": 5.309}, "sites": [["Cs", "2c", "1/3", "2/3", 0.25], ["Cr", "2a", 0, 0, 0], ["H", "6h", 0.8787, 0.7574, 0.25]], "relaxed_in": "r²SCAN", "starting_structure": "a calculated one, made by putting other elements into a structure from the Materials Project or the Crystallography Open Database and relaxing it with the learned potential PET-OMat"}, "values": {"mean_charges_e": {"Cs": 0.78, "Cr": 1.01, "H": -0.6}, "mean_basin_volumes_Å3": {"Cs": 40.7, "Cr": 14.0, "H": 12.4}}, "ground_state": {"method": "r²SCAN", "program": "our DFT code", "energy_above_hull_meV_per_atom": 18, "magnetic_order": "antiferromagnetic", "kind_of_order_is_decided_in_this_method": false}, "notes_on_the_results": {"notes": ["The remaining notes are on the crystal's structure and ground state.", "The magnetic order is undecided, since the lowest states are too close to rank with confidence.", "The ground state's bands, in r²SCAN, touch or overlap only slightly, and that functional can close a real gap."]}, "run_times": {"this_property": ["Our DFT code, r²SCAN single point with Bader charges (20 atoms, 252 k-points, spin-polarised): 12 s on 16 vCPUs (AMD EPYC)."]}}